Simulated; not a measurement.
{"fragment": "CH3C(O)NC", "formula": "C3H3NO", "face": "Ru(10-15)", "about": "Part of a network of reactions for the thermal atomic layer deposition of Ru on itself. The slab was cut from the crystal at rev-vdW-DF2's lattice (a = 2.711, c = 4.276 Å), and is 7.2 Å thick, with its lowest 50% of atoms held. It has narrow (0001) terraces, between steps of both close-packed sorts. In rev-vdW-DF2's tests of this slab with Cl, CO and an adatom, a finer k-mesh than the energies' moved an energy of adsorption by up to 0.01 eV (0.6%), a wider cell (where the site was the same) by 0.01 eV (0.6%), and more held layers by 0.13 eV (7.0%), where the percentages are of those energies' mean size.", "method": "Plane-wave PAW DFT. rev-vdW-DF2 made the structures and vibrations, from starts that learned potentials proposed, and r²SCAN+rVV10, optB88-vdW and RPBE are single points on those structures. optB88-vdW is close kin to rev-vdW-DF2, so their agreement shows little, and RPBE has no dispersion, so it binds large fragments too weakly. A star marks what is adsorbed. Each fragment is alone in its cell on a clean face, where a film that grows is crowded and rough. Energies are electronic, with no zero-point energy unless they say so. The slab is Ru80, with its lowest 40 atoms held, in a cell of 1.35 nm² by 25 Å, with a dipole correction. Its k-mesh is 2×2 shifted for structures and 3×3 for energies, which are extrapolated from a Gaussian smearing of 0.2 eV. Each energy had a search for lower electronic states. rev-vdW-DF2's also tested for a magnet, and the other methods have spin only where it found one. Free molecules and solids were relaxed in rev-vdW-DF2 too, in cells and meshes of their own, and each method has one cutoff for them and the slab. Atoms count as bonded within 1.22 times the sum of their covalent radii plus 0.1 Å, and hollows of different stacking aren't told apart. Wavenumbers are with the slab held still, so by the reduced mass the stretch of a bond to one of its atoms is too low, by up to about half where that atom is much the lighter.", "search": "The learned potential PET-MAD relaxed 112 starts, which were made by docking it at random sites. It then tried 96 changes to the lowest. Another learned potential relaxed 144 more starts. DFT relaxed 5 of the proposed structures.", "known_errors": ["Against 9 binding energies of H, O and small molecules on Ru, Rh and Ir, derived from measurements, the mean absolute error was 0.33 eV (29% of the mean size) in rev-vdW-DF2, 0.49 (43%) in r²SCAN+rVV10, 0.33 (29%) in optB88-vdW and 0.29 (25%) in RPBE. In rev-vdW-DF2, all of them were too strong. RPBE's error is mostly that of NH₃ and two alkanes, which it binds too weakly or not at all. In rev-vdW-DF2, 7 differences between them of over 0.2 eV (0.61 on average) were 25% off, and 100% had the right sign. So rev-vdW-DF2 missed our pass mark (0.2 eV and 25%, with differences under 50% off and 85% right in sign). Trends between faces are barely tested. No measured case had a halogen, a precursor or a large ligand, or was on Mo or a compound.", "A random 75 early fragments were searched again, about three times as hard and from another seed. In rev-vdW-DF2 that found a state over 0.1 eV lower (3% of a mean formation energy) in 6 of them, by at most 0.8 eV. The larger ones among them had had about 50 to 65 starts on PET-MAD, where later ones have 112."], "formation_energy_eV": {"reaction": "3 CH4(g) + NH3(g) + H2O(g) → CH3C(O)NC* + 7 H2(g)", "rev-vdW-DF2": 2.52, "r²SCAN+rVV10": 2.88, "optB88-vdW": 2.5, "RPBE": 4.17, "range": "1.67 eV, 55% of their mean size (0.38 eV without RPBE)", "signs": "agree"}, "in_rev-vdW-DF2": {"bonded": "C to 4 Ru; N to 1 Ru; O to 1 Ru", "bonds_to_the_slab_Å": {"C1–Ru(s)": [2.06, 2.14, 2.17, 2.19], "N2–Ru(s)": [2.29], "O8–Ru(s)": [2.1]}, "own_bonds_Å": {"C1–N2": 1.4, "N2–C3": 1.34, "C3–C4": 1.49, "C4–H5": 1.1, "C4–H6": 1.1, "C4–H7": 1.1, "C3–O8": 1.3}, "bader_charge_e": -0.99, "bader_charges_e": {"C1": -0.15, "N2": -1.1, "C3": 1.2, "C4": 0.03, "H5": 0.04, "H6": 0.03, "H7": 0.04, "O8": -1.08}, "work_function_eV": {"clean": 4.87, "with_it": 4.66}, "d_band_centre_of_the_bonded_atoms_when_clean_eV": -1.45, "largest_move_of_a_slab_atom_Å": 0.14, "wavenumbers_cm-1": "66 114 128 161 229 254 270 407 431 562 580 693 912 979 1009 1095 1297 1332 1370 1413 1429 2939 3003 3053", "poses_and_their_eV_above_it_on_the_structures_mesh": [["C to 4 Ru; N to 1 Ru; O to 1 Ru", 0.0], ["C to 3 Ru; N to 2 Ru; C to 1 Ru; O to 1 Ru", 0.02], ["C to 3 Ru; O to 1 Ru", 0.05], ["C to 3 Ru; O to 2 Ru", 0.05]], "structure_Å": "C1 0.00 0.00 -0.03; N2 -0.96 -0.47 0.87; C3 -0.48 -1.37 1.75; C4 -1.35 -1.99 2.79; H5 -0.86 -1.92 3.77; H6 -2.33 -1.50 2.81; H7 -1.49 -3.06 2.56; O8 0.76 -1.74 1.68; Ru(s) -0.61 1.29 -1.51; Ru(s) -0.30 -1.46 -1.57; Ru(s) 1.59 1.51 -0.13; Ru(s) 1.81 -1.20 -0.06; Ru(s) -2.67 -0.36 -0.64"}, "run_times": ["a search for a fragment's poses with the learned potential PET-MAD (88 atoms): 1,389 s on 16 vCPUs (Intel Xeon).", "relaxations with a learned potential, and not DFT (88 atoms): 37 s on one shared H100.", "rev-vdW-DF2 relaxation of a slab, 6 runs (80 to 88 atoms): 45 to 363 s each on 16 vCPUs (AMD EPYC, Intel Xeon).", "rev-vdW-DF2 single point on a slab, with a search for lower electronic states, 4 runs (80 to 88 atoms): 31 to 1,097 s each on 16 vCPUs (AMD EPYC, Intel Xeon).", "r²SCAN+rVV10 single point on a slab, with a search for lower electronic states, 2 runs (80 to 88 atoms): 170 to 304 s each on 16 vCPUs (AMD EPYC).", "optB88-vdW single point on a slab, with a search for lower electronic states, 2 runs (80 to 88 atoms): 45 to 74 s each on 16 vCPUs (AMD EPYC).", "RPBE single point on a slab, with a search for lower electronic states, 2 runs (80 to 88 atoms): 39 to 54 s each on 16 vCPUs (AMD EPYC).", "rev-vdW-DF2 force constants of an adsorbate by finite differences in the DFT code, 2 runs (88 atoms): 660 to 1,711 s each on 16 vCPUs (AMD EPYC, Intel Xeon)."]}